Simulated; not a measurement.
{"film": "amorphous InGaZnO₄ of low density (5.53 g/cm³)", "defect": "one added H", "method": "Plane-wave PAW DFT in VASP 6.6.1, with the potentials In_d, Ga_d_GW, Zn, O and H, at 450 eV, in a periodic amorphous cell of about 72 metal atoms, made self-consistent at the one k-point (¼, ¼, ¼). Each run begins with a rough one in PBEsol, which in a charged cell gives a BRMIX warning, as it starts from neutral atoms. Every run is a single point at a structure that r²SCAN relaxed in our DFT code, in a cell that a learned potential had quenched. A defect's structure is a minimum from a search about one site. It needn't be the lowest there, nor its charge the stable one. The cell has one defect for about 100 O, and a uniform background cancels any charge. Its O are matched to the perfect film's by the least movement, which also names any vacant site, and a distance from the defect is from the nearest of that site and its H. r²SCAN and LAK are meta-GGAs, and HSE06 is a screened hybrid. A quadrupole coupling, as NMR sees it, is C_Q = eQV_zz/h, where V_zz is the largest principal value in size of the electric field gradient at the nucleus, with the atoms at rest and no spin. η is that tensor's asymmetry, from 0 to 1, and near 1 the sign of C_Q means little. Q is 2.85783 for ²H, −25.58 for ¹⁷O, 772 for ¹¹⁵In, 107 for ⁷¹Ga and 122 for ⁶⁷Zn, in mb (Pyykkö, Mol. Phys. 116, 1328, 2018), the last good to 8%. The cores are frozen, so their polarisation is left out. The atoms described are any H, any hydroxyl's O, the nearest metal to any H on metal and, where electrons are trapped, the nearby metal or pair of metals whose spheres gain most s electrons in r²SCAN. Beside an H, those must also match the metals that hold the electrons in our DFT code. If that leaves no O or no metal, the most changed one is added, which is that within 4 Å whose 1s level the defect moves most, up or down. In, Ga and Zn count as bonded to O within 2.65, 2.35 and 2.5 Å, and to H within 2.45, 2.2 and 2.25, and H to O within 1.3.", "film's_making": "The film is modelled by 8 cubic, periodic and stoichiometric cells of 168 atoms, with no surface and no hydrogen of their own. A learned potential cooled each from a melt, at 10 K/ps from 1,900 to 700 K, in a swollen box that it then released, which left it less dense, with wider voids. r²SCAN relaxed the cells to zero pressure, though a cube keeps a shear stress of about 1 GPa, and aged them: it put a vacancy (neutral, and +2) or a proton at each O, or a hydride beside each metal atom, relaxed, undid that and relaxed again, and kept any form that was over 0.04 eV lower with no O–O or metal–metal bond. A wider search can still find lower ones. A sputtered or ALD film isn't made so, and its structure may differ.", "known_errors": "Against PySCF's r²SCAN with all electrons in 11 small molecules, the gradients at In, Ga and Zn were on average 10 to 12% too small with the usual potentials, and 2 to 4% with semicore ones, which free the next s and p shells. With either they were about 4% too small at O, and 3% too large at H. In four cells of amorphous InGaZnO₄, semicore potentials raised In's by 10%, Ga's by 9% and Zn's by 4%. No value here is corrected for that. In five defects' cells with the usual potentials, a cutoff of 600 eV or four k-points moved an element's in r²SCAN by under 1% on average. No larger cell was tried, and no second code has repeated a film.", "lab_check": "Against seven measured couplings of Zn, Ga and O in crystalline oxides and hydroxides, r²SCAN's median miss was 20%, which misses our bar of 15%, LAK's 20% and HSE06's 18%. r²SCAN's were 20 to 26% too small at three Ga, 43% at the one Zn, and up to 17% too large at three O. With semicore potentials, which we tried afterwards, its median miss was 18%. We found none at In or H, or in a film.", "series": "Quadrupole couplings: added H atoms in amorphous InGaZnO₄ of low density (5.53 g/cm³)", "cell": {"name": "cell 8, site 127", "atoms_with_no_defect": "In24 Ga24 Zn24 O96", "side_Å": 13.19, "film's_density_g/cm³": 5.53}, "charge": "−1", "hydrogen_is": "H on metal", "atoms_within_4_Å_of_the_defect_or_described_below,_by_their_numbers_in_this_cell,_xyz_in_Å": "H 168: 0.00 0.00 0.00; In 13: 1.12 -1.40 -0.40; In 6: -1.23 -0.63 1.84; O 148: -0.03 -2.34 1.21; O 103: -0.44 2.63 -0.16; O 165: -2.43 -1.48 0.41; O 149: 2.62 -0.76 1.00; O 158: 1.83 -0.36 -2.25; O 161: 0.44 0.11 3.01; O 127: -0.13 -2.71 -1.61; O 132: -1.87 1.34 2.20; O 110: -0.86 1.07 -2.91; Ga 43: -0.31 2.56 -1.97; Zn 49: -2.20 2.59 0.63; Ga 24: 2.16 -0.41 2.73; Ga 32: 0.57 0.10 -3.53; In 11: -3.40 -0.46 -1.03; In 23: -1.62 -3.39 0.02; O 78: -3.41 1.51 -0.47", "about_this_form": ["This form came from a search for H on metal, which usually isn't the lowest at this charge: in r²SCAN a hydroxyl beside a metal–metal bond is often lower."], "nuclei": [{"nucleus": "²H of atom 168", "is": "an H on metal", "neighbours_(and_how_many_O_each_metal_has)": "In at 1.84 Å (5 O), In at 2.30 Å (5 O); nearest O at 2.63 and 2.67 Å", "C_Q_MHz": {"r²SCAN": 0.039, "LAK": 0.041, "HSE06": 0.04}, "η": {"r²SCAN": 0.37, "LAK": 0.38, "HSE06": 0.38}}, {"nucleus": "¹⁷O of atom 148", "is": "the most changed O within 4 Å", "neighbours_(and_how_many_O_each_metal_has)": "Zn at 1.89 Å (4 O), In at 2.18 Å (5 O), In at 2.20 Å (5 O), In at 2.24 Å (6 O)", "from_the_defect_Å": 2.63, "in_the_perfect_film": "Zn at 1.92 Å (4 O), In at 2.11 Å (5 O), In at 2.23 Å (5 O), In at 2.33 Å (6 O)", "moved_from_there_Å": 0.2, "in_the_perfect_film_in_r²SCAN": {"C_Q_MHz": -1.89, "η": 0.97}, "C_Q_MHz": {"r²SCAN": 1.02, "LAK": 0.97, "HSE06": 1.06}, "η": {"r²SCAN": 0.59, "LAK": 0.58, "HSE06": 0.55}}, {"nucleus": "¹¹⁵In of atom 13", "is": "the nearest metal to an H on metal", "neighbours": "O at 2.15, 2.18, 2.20, 2.23 and 2.33 Å; H at 1.84 Å; nearest metal In at 3.15 Å", "from_the_defect_Å": 1.84, "in_the_perfect_film": "O at 2.11, 2.11, 2.13, 2.15 and 2.18 Å; nearest metal In at 3.06 Å", "moved_from_there_Å": 0.4, "in_the_perfect_film_in_r²SCAN": {"C_Q_MHz": 246, "η": 0.26}, "C_Q_MHz": {"r²SCAN": -132, "LAK": -131, "HSE06": -140}, "η": {"r²SCAN": 0.43, "LAK": 0.44, "HSE06": 0.41}}], "other_atoms_within_4_Å": {"columns": "the atom (and its neighbours), its distance from the defect in Å, C_Q in MHz in the perfect film in r²SCAN, the same here in r²SCAN, LAK and HSE06, and η here in r²SCAN", "rows": ["In 6 (5 O and 1 H, was 5 O) 2.30 248 257 254 268 0.78", "O 103 (Ga2Zn) 2.67 4.31 5.06 4.77 5.19 0.62", "O 165 (In3) 2.88 5.19 5.27 4.80 5.49 0.13", "O 149 (InGa2) 2.91 5.33 5.47 5.04 5.72 0.30", "O 158 (InGa2) 2.92 6.13 5.72 5.32 5.93 0.37", "O 161 (In2GaZn) 3.04 2.64 -2.38 -2.18 -2.52 0.92", "O 127 (In4) 3.16 3.27 2.67 2.47 2.87 0.82", "O 132 (In3Zn) 3.19 -2.05 -1.84 -1.70 -1.98 0.69", "O 110 (Ga2Zn) 3.22 4.89 5.19 4.89 5.33 0.47", "Ga 43 (4 O) 3.25 -10.3 -12.3 -12.5 -12.8 0.52", "Zn 49 (4 O, was 5 O) 3.46 -14.8 -15.1 -15.4 -15.8 0.65", "Ga 24 (4 O) 3.51 -11.8 14.4 14.3 15.1 0.69", "Ga 32 (4 O) 3.58 -10.6 -9.3 -9.3 -9.8 0.83", "In 11 (4 O) 3.59 139 174 174 184 0.38", "In 23 (6 O) 3.75 -204 211 209 222 0.93", "O 78 (InGaZn) 3.76 5.52 5.54 5.24 5.71 0.51"]}, "run_times": ["r²SCAN ground state, with core levels and field gradients, in VASP, 2 runs (168 to 169 atoms): 626 to 925 s each on 16 vCPUs (AMD EPYC, Intel Xeon).", "LAK ground state, with core levels and field gradients, in VASP (169 atoms): 793 s on 16 vCPUs (AMD EPYC).", "HSE06 ground state, with core levels and field gradients, in VASP (169 atoms): 4,496 s on 16 vCPUs (AMD EPYC)."]}